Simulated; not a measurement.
{"formula": "Ti2NbRu3", "space_group": "P4/mmm", "property": "orbital make-up of the electronic states", "method": {"name": "r²SCAN, with Löwdin's projections of the states", "program": "our DFT code", "known_error": "In our tests on 61 crystals, our DFT code and VASP agreed within 0.05 eV on a centre and 1 point on a share nine times in ten, but another choice of orbitals often changes a share by 10 to 60% of itself, and typically moves a centre by 0.1 eV, or by 0.3 for an early metal's d and 0.7 for a metal's p."}, "notes": ["Our DFT code projects the states on free atoms' orbitals, made orthogonal by Löwdin's method, and our own script averages over energy, so counts and shares are approximate.", "A shell's centre is the mean energy of the middle 80% of its filled states, over all its element's atoms, and its marks are the means around their 10% and 90% points. Its count includes its share of the bonds, so a formally empty shell has one too.", "Energies are from the Fermi level, and states are counted down to −12 eV, or −17 for Ti 3d and Nb 4d. A shell may have gaps between its marks, so its centre is a mean and needn't be a level. Weight in a distant band can pull a mark far out, and the centre too.", "Densities of states are of both spins, and are converged to about 5%, except beside narrow peaks and in dips. Those at the Fermi level are averaged over about 0.1 eV, so beside a steep edge they take in its tail.", "The rest of the states lies in shells that aren't named, such as most elements' outer s, or in no orbital, as between the atoms. Most metals' empty p shells aren't projected on, so their neighbours' counts and shares take in part of that weight."], "structure": {"cell": {"a": 3.083, "c": 9.369}, "sites": [["Ti", "2g", 0, 0, 0.3371], ["Nb", "1a", 0, 0, 0], ["Ru", "1d", 0.5, 0.5, 0.5], ["Ru", "2h", 0.5, 0.5, 0.1766]], "relaxed_in": "r²SCAN", "starting_structure": "a calculated one from the Alexandria database"}, "values": {"filled_shells": {"Ti 3d": {"electrons_per_atom": 2.7, "centre_eV": -3.04, "lower_mark_eV": -4.9, "upper_mark_eV": -1.2}, "Nb 4d": {"electrons_per_atom": 4.1, "centre_eV": -3.35, "lower_mark_eV": -5.3, "upper_mark_eV": -0.8}, "Ru 4d": {"electrons_per_atom": 7.3, "centre_eV": -3.38, "lower_mark_eV": -5.0, "upper_mark_eV": -1.8}}, "states_at_the_fermi_level_per_eV_per_atom": 0.48, "mean_states_per_eV_per_atom_in_ranges_from_the_fermi_level": {"−1.5 to 0 eV": 0.35, "−0.3 to 0 eV": 0.34, "0 to 0.3 eV": 0.78, "0 to 1.5 eV": 1.6}, "shares_at_the_fermi_level_percent": {"Nb 4d": 36, "Ru 4d": 30, "Ti 3d": 22, "the rest": 11}, "states_at_the_fermi_level_per_eV_per_atom_of_its_element": {"Ti 3d": 0.32, "Nb 4d": 1.05, "Ru 4d": 0.29}}, "ground_state": {"method": "r²SCAN", "program": "our DFT code", "energy_above_hull_meV_per_atom": 16, "magnetic_order": "none"}, "notes_on_the_results": {"notes": ["Within 1.5 eV of the Fermi level the density of states, per eV and atom and averaged over about 0.1 eV, is highest (2.33) at +0.85 eV. Within 1.5 eV of the Fermi level it is lowest (0.27) at −0.45 eV."]}, "run_times": {"this_property": ["Our DFT code, r²SCAN single point with density of states (6 atoms, 576 k-points, 3,087-point k-mesh for the density of states): 30 s on 4 vCPUs (AMD EPYC)."]}}